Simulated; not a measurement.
{"compound": "Zr(C14H20NSi2)(NMe2)", "formula": "C16H26N2Si2Zr", "g_per_mol": 393.8, "ligands_with_charges_guessed_from_their_bond_lengths": {"C14H20NSi2": "C[Si](C)([N-][Si](C)(C)[c-]1cccc1)[c-]1cccc1, bound by 10 C and 1 N", "NMe2": "C[N-]C, bound by 1 N"}, "crystal": "The start is a measured structure (at 223 K, Wang et al., 2008, doi:10.1021/om8004299; COD 4071855). As it's used here, it's in P2_1/c and is made of molecules, with 4 C16H26N2Si2Zr in a primitive cell.", "method": "Plane-wave PAW DFT in VASP 6.6.1, at 520 eV, without spin–orbit coupling. rev-vdW-DF2 relaxed the crystal, with its cell and in its starting symmetry unless a mode at Γ proved clearly unstable, and the free molecule. r²SCAN-D4, r²SCAN+rVV10 and, in all but the dearest crystals, PBE0-D4 are single points on those structures. The compound is taken to stay this crystal and to evaporate whole: melting, other crystal forms, the loss of a ligand and decomposition weren't calculated, so a value doesn't show that it can be sublimed. Each molecule is in a cube that keeps it over 9 Å from its images, with a dipole correction. The crystal's k-mesh is 2×2×1 for its energies, in a primitive cell of 8.4×8.7×26.9 Å, and repeats over at least 10.5 Å for its relaxation. PBE0's exact exchange is cut off at 7 Å in both phases. No larger or smaller molecule was tried in the vapour. Its vibrations weren't calculated, so it has no vapour pressure, and the crystal's stability is untested.", "known_errors": ["In a check against measurements, rev-vdW-DF2 met our marks for enthalpies and temperatures, but missed our mark for changes between like compounds. They're mostly halides, carbonyls, cyclopentadienyls and β-diketonates, with no amide or alkoxide. Some vibrations, single points and gases' shapes were redone after its first scores.", "On 69 measured crystals the enthalpy's mean error was 13% in rev-vdW-DF2, 13% in r²SCAN-D4, 19% in r²SCAN+rVV10 and 11% in PBE0-D4, with biases of +8%, +3%, +17% and +3%. Part of that is the measurements', as two of one compound differ by 13% on average, in the 39 that have several. In rev-vdW-DF2 the change between 92 like pairs was off by 14 kJ/mol (81% of its mean size), with the right sign in 40 of the 53 changes of 10 kJ/mol or more.", "On 29, the kelvins at which a measured pressure is reached were off by 8%, 12%, 8% and 12%, in that order of methods, and the pressures by a mean 1.0, 1.6, 1.0 and 1.7 powers of ten. For the 16 metal-organics, hypothetical packings included, log10 of the calculated pressure over the measured one averaged +1.2, +1.9, +0.1 and +2.4, and 9 M(acac)3's entropies of sublimation were 12 to 20% too high, which r²SCAN+rVV10's high enthalpies offset.", "Hypothetical packings were off by 24% in 25 enthalpies and 15% in 6 temperatures, in rev-vdW-DF2. The worst temperature, ZrBr4's, was off by -44%.", "A second DFT program, our DFT code, repeated 44 early crystals' static energies on the same structures. It differed by a mean 1.5% in r²SCAN+rVV10, but was always lower in rev-vdW-DF2: by 4 to 7% for compounds with carbon, and by up to 18% for halides.", "In small crystals, 680 eV (six tested) or finer grids (five) moved the static energies by 0.6% at most. Another 3 Å on the least vacuum and the mesh's least repeat (eleven) moved them by up to 0.3%, or 2% in SbI3. A larger cell for the vibrations moved six crystals' entropies by up to 1.6%, and their lowest optical modes by up to 7%, but in 39 whose first cell had forces of over 0.04 eV/Å it moved the entropy by up to 6%, and in 17 of those a low mode by 10 to 58%. ", "For a random 30 early molecules of over 35 atoms, a longer search of the gas's shapes, from another seed, gained at most 0.6 kJ/mol (0.3% of the static energy). "], "spin": {"net_unpaired_electrons": "0", "about": "No other spin of the crystal's own molecule was calculated."}, "sublimation": [{"change": "Zr(C14H20NSi2)(NMe2), crystal → Zr(C14H20NSi2)(NMe2), gas", "static_energy_kJ_per_mol": {"rev-vdW-DF2": 120.6, "r²SCAN-D4": 105.6, "r²SCAN+rVV10": 123.1, "PBE0-D4": 103.1, "range": "20.0 kJ/mol, 18% of their mean size"}, "enthalpy_at_298_K_kJ_per_mol_guessed_as_2RT_less": {"rev-vdW-DF2": 115.6, "r²SCAN-D4": 100.7, "r²SCAN+rVV10": 118.1, "PBE0-D4": 98.1, "range": "20.0 kJ/mol, 18% of their mean size"}}], "parts_of_the_first_static_energy_kJ_per_mol": {"parting_the_rigid_molecules_in_rev-vdW-DF2": 123.1, "their_relaxing_in_the_gas_in_rev-vdW-DF2": -2.5, "the_D4_term_of_r²SCAN-D4": 72.2, "the_D4_term_of_PBE0-D4": 114.3}, "in_rev-vdW-DF2": {"mean_bonds_Å": {"measured": {"Zr–N": 2.116, "Zr–C": 2.528}, "relaxed_crystal": {"Zr–N": 2.137, "Zr–C": 2.544}, "gas": {"Zr–N": 2.132, "Zr–C": 2.545}}, "crystal": {"density_g_per_cm3": 1.428, "short_contacts_between_molecules_Å": {"H···H": 2.11, "C···H": 2.69, "C···C": 3.5}, "space_group": "P2_1/c", "hall_symbol": "-P 2ybc", "cell_Å_and_degrees": [8.717, 26.887, 8.361, 90.0, 110.79, 90.0], "fractional_sites": "Zr 0.5833 0.1343 0.7870; Si 0.2497 0.0954 0.5449; Si 0.2751 0.1706 0.8562; N 0.6866 0.0720 0.9382; N 0.3243 0.1239 0.7422; C 0.8118 0.0362 0.9400; C 0.6344 0.0621 0.0828; C 0.2054 0.0278 0.5571; C 0.0679 0.1278 0.3870; C 0.1190 0.2163 0.7216; C 0.2054 0.1468 0.0300; C 0.7251 0.1044 0.5813; C 0.6698 0.1537 0.5300; C 0.7666 0.1930 0.0256; C 0.7140 0.2212 0.8718; C 0.5844 0.0742 0.5557; C 0.4963 0.1536 0.4750; C 0.6259 0.1811 0.0657; C 0.5410 0.2264 0.8177; C 0.4402 0.1042 0.4905; C 0.4831 0.2011 0.9365; H 0.9192 0.0380 0.0620; H 0.8583 0.0427 0.8356; H 0.7648 0.9974 0.9288; H 0.6054 0.0220 0.0868; H 0.5223 0.0828 0.0723; H 0.7307 0.0713 0.2080; H 0.3175 0.0074 0.6314; H 0.1157 0.0221 0.6208; H 0.1548 0.0110 0.4284; H 0.9603 0.1267 0.4270; H 0.0329 0.1097 0.2606; H 0.0959 0.1671 0.3721; H 0.1581 0.2334 0.6224; H 0.0996 0.2464 0.8024; H 0.9995 0.1983 0.6563; H 0.0882 0.1266 0.9729; H 0.1847 0.1775 0.1075; H 0.2945 0.1211 0.1174; H 0.8525 0.0921 0.6280; H 0.7454 0.1859 0.5299; H 0.8924 0.1824 0.0994; H 0.7926 0.2370 0.8083; H 0.5868 0.0350 0.5899; H 0.4191 0.1865 0.4333; H 0.6262 0.1590 0.1752; H 0.4651 0.2451 0.7004"}, "gas": {"Zr(C14H20NSi2)(NMe2)": {"search": "The learned potential OrbMol-v2 relaxed 24 shaken starts, with any groups turned, and no other isomer tried. DFT relaxed the shape that it has in the crystal's start, and the potential's lowest. They ended within 0.3 kJ/mol.", "ligand_atoms_at_bonding_distance": "Zr has 10 C and 2 N", "dipole_D": 1.07, "structure_Å": "Zr -0.026 -0.092 -0.803; Si -0.941 1.450 1.679; Si 1.257 -0.945 1.890; N -1.759 -1.198 -1.224; N -0.098 -0.021 1.359; C -2.007 -2.385 -0.419; C -2.762 -1.100 -2.265; C -2.732 1.167 2.154; C -0.103 2.572 2.930; C 2.527 0.039 2.865; C 0.785 -2.483 2.857; C -0.948 1.758 -2.364; C 0.394 2.115 -2.062; C 1.398 -1.884 -2.036; C 2.167 -0.690 -2.033; C -1.688 1.789 -1.152; C 0.474 2.347 -0.668; C 1.247 -2.302 -0.691; C 2.486 -0.381 -0.683; C -0.819 2.138 -0.074; C 1.904 -1.371 0.174; H -1.365 -2.406 0.474; H -1.851 -3.329 -0.988; H -3.057 -2.394 -0.058; H -2.744 -1.988 -2.935; H -2.610 -0.214 -2.894; H -3.787 -1.048 -1.838; H -3.227 0.513 1.418; H -2.799 0.672 3.136; H -3.294 2.113 2.212; H -0.060 2.097 3.924; H -0.664 3.515 3.031; H 0.927 2.819 2.633; H 2.867 0.927 2.310; H 3.410 -0.585 3.080; H 2.115 0.384 3.826; H 0.282 -2.206 3.797; H 1.676 -3.079 3.112; H 0.095 -3.127 2.290; H -1.334 1.541 -3.358; H 1.206 2.211 -2.780; H 1.004 -2.390 -2.916; H 2.482 -0.134 -2.914; H -2.736 1.514 -1.047; H 1.384 2.596 -0.120; H 0.676 -3.169 -0.366; H 3.044 0.494 -0.351"}}}, "run_times": ["r²SCAN single point on a molecule, to choose its spin, in VASP (47 atoms): 90 s on 16 vCPUs (Intel Xeon).", "rev-vdW-DF2 relaxation of a crystal and its cell in VASP (188 atoms): 8,876 s on 16 vCPUs (AMD EPYC).", "single points on a crystal, up to r²SCAN+rVV10, in VASP (188 atoms): 1,270 s on 16 vCPUs (Intel Xeon).", "single points on a crystal, up to PBE0, in VASP (188 atoms): 5,269 s on 32 vCPUs (AMD EPYC).", "rev-vdW-DF2 single point on a molecule in its crystal's shape, in VASP (47 atoms): 139 s on 16 vCPUs (AMD EPYC).", "a search of a molecule's shapes, with the learned potential OrbMol-v2 (47 atoms): 189 s on 8 vCPUs (Intel Xeon).", "rev-vdW-DF2 relaxation of a molecule in VASP, 2 runs (47 atoms): 838 to 1,520 s each on 16 vCPUs (AMD EPYC).", "single points on a molecule, up to r²SCAN+rVV10, in VASP (47 atoms): 368 s on 16 vCPUs (Intel Xeon).", "single points on a molecule, up to PBE0, in VASP (47 atoms): 198 s on 16 vCPUs (AMD EPYC)."]}